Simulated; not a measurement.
{"formula": "HgBeSe2", "space_group": "I-42d", "property": "effective masses", "method": {"name": "r²SCAN without spin–orbit coupling or phonons, as the bare bands' conductivity masses, averaged over each edge's carriers at 300 K", "program": "The DFT code and BoltzTraP2 26.3.1", "known_error": "In our tests against HSE06 with spin–orbit coupling, r²SCAN's mean masses were 8% off for the electrons of 12 semiconductors and 13% off for the holes of nine, which were mostly too light."}, "notes": ["A carrier's mass is the harmonic mean over directions.", "The distance to the next band is the least at one k-point, among the states within 0.1 eV of the edge.", "Spin–orbit coupling on its heavy atoms can change the masses markedly.", "The remaining notes are on the crystal's structure and ground state.", "The gap in r²SCAN is typically 20 to 30% too narrow, by our tests."], "values": {"electron_mass_mₑ": 0.16, "electron_masses_by_direction_mₑ": {"in the ab plane": 0.15, "along c": 0.19}, "electron_density_of_states_mass_mₑ": 0.15, "effective_density_of_conduction_states_at_300_K_per_cm3": 1.5e+18, "conduction_bottom_at": "Γ", "distance_to_the_next_conduction_band_eV": 0.85, "hole_mass_mₑ": 0.69, "hole_masses_by_direction_mₑ": {"in the ab plane": 0.75, "along c": 0.59}, "hole_density_of_states_mass_mₑ": 0.82, "effective_density_of_valence_states_at_300_K_per_cm3": 1.9e+19, "valence_top_at": "Γ", "distance_to_the_next_valence_band_eV": 0.06}, "structure": {"cell": {"a": 5.743, "c": 10.849}, "sites": [["Hg", "4a", 0, 0, 0], ["Be", "4b", 0, 0, 0.5], ["Se", "8d", 0.3128, 0.25, 0.125]], "relaxed_in": "r²SCAN", "starting_structure": "a calculated one from the Alexandria database"}, "ground_state": {"method": "r²SCAN", "program": "dft", "energy_above_hull_meV_per_atom": 30, "magnetic_order": "none"}, "run_times": {"this_property": ["r²SCAN single point with band energies, 2 runs (8 atoms, 75 k-points): 12 s (bands at 38 k-points) and 27 s (bands at 158 k-points) on 4 vCPUs (AMD EPYC).", "r²SCAN single point with band energies, 4 runs (8 atoms, 75 k-points): from 8 s (bands at 239 k-points) to 13 s (bands at 320 k-points) on 16 vCPUs (AMD EPYC), summing to 43 s.", "BoltzTraP2, band interpolation and Boltzmann transport (8 atoms, 4 bands, 627 irreducible k-points): 28 s on 4 vCPUs (AMD EPYC).", "Together these used 16 vCPU-minutes."]}}